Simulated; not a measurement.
{"formula": "C22H13IO2", "space_group": "P-1", "property": "relaxed structure and formation energy", "method": {"name": "r²SCAN+rVV10", "program": "dft", "known_error": "On molecular and organic crystals with hydrogen in our tests, none with a Hubbard U, it put 14 formation energies 0.1 eV per atom below their measured enthalpies, and made volumes 5% too small, on average. Its competing phases and elements may have used any of our builds. Put on one zero, their energies agreed within 0.13 meV per atom in nine of ten, but about one magnetic run in fifty ended in another state."}, "notes": ["The values with spin–orbit coupling rest on a further run, with no atom moved. All the others leave it out.", "The hull is built from a list of measured and predicted phases of these elements, in the same method. Most of those were relaxed by a learned potential and then loosely by DFT, which in a few left the potential's cell as it was.", "The formation energy leaves out zero-point energy, which matters with so much hydrogen.", "The cohesive energy is relative to free atoms, and not to free molecules.", "An organic compound can lie far above the hull and still keep, since its bonds change only over high barriers.", "The groups are judged by their atoms' distances, and leave out bonds to metals.", "A label such as C1 counts that element's sites, in the structure's order.", "The formation energy is relative to graphite, H₂ molecules, O₂ molecules and solid I₂.", "Our list of phases has no other structure of this formula, so none was compared.", "In a crystal of molecules, the gap in r²SCAN+rVV10 was typically 35 to 45% narrower than by G₀W₀ in our tests."], "structure": {"cell": {"a": 9.277, "b": 9.689, "c": 10.694, "alpha": 99.38, "beta": 92.44, "gamma": 119.17}, "sites": [["C", "2i", 0.0215, 0.325, 0.039], ["C", "2i", 0.0366, 0.6618, 0.8435], ["C", "2i", 0.0792, 0.7116, 0.0753], ["C", "2i", 0.1221, 0.0525, 0.8626], ["C", "2i", 0.1569, 0.1455, 0.7699], ["C", "2i", 0.1872, 0.5004, 0.5319], ["C", "2i", 0.1941, 0.6811, 0.8448], ["C", "2i", 0.2173, 0.7161, 0.4051], ["C", "2i", 0.2324, 0.6632, 0.5155], ["C", "2i", 0.2413, 0.7381, 0.0759], ["C", "2i", 0.2458, 0.0901, 0.9615], ["C", "2i", 0.2605, 0.877, 0.4187], ["C", "2i", 0.2869, 0.6713, 0.7339], ["C", "2i", 0.2894, 0.7661, 0.6351], ["C", "2i", 0.2971, 0.7205, 0.9594], ["C", "2i", 0.316, 0.2772, 0.7767], ["C", "2i", 0.3174, 0.9806, 0.5392], ["C", "2i", 0.3334, 0.9268, 0.6493], ["C", "2i", 0.4063, 0.2212, 0.9685], ["C", "2i", 0.4403, 0.3144, 0.8747], ["C", "2i", 0.4559, 0.7157, 0.8027], ["C", "2i", 0.4598, 0.7409, 0.9312], ["H", "2i", 0.039, 0.3608, 0.2458], ["H", "2i", -0.0011, 0.9491, 0.8573], ["H", "2i", 0.0306, 0.7203, 0.1648], ["H", "2i", 0.0614, 0.1148, 0.6914], ["H", "2i", 0.1454, 0.341, 0.0366], ["H", "2i", 0.1704, 0.6331, 0.3128], ["H", "2i", 0.2193, 0.015, 0.0317], ["H", "2i", 0.2508, 0.9245, 0.3357], ["H", "2i", 0.3215, 0.7709, 0.1651], ["H", "2i", 0.3432, 0.3505, 0.7052], ["H", "2i", 0.3505, 0.1058, 0.5468], ["H", "2i", 0.3764, 1.0078, 0.7425], ["H", "2i", 0.4359, 0.5826, 0.1203], ["O", "2i", 0.1354, 0.3753, 0.4541], ["O", "2i", 0.21, 0.5055, 0.6597], ["I", "2i", 0.3663, 0.2977, 0.3017]], "relaxed_in": "r²SCAN+rVV10", "before_relaxation": {"source": "a measured one from the Crystallography Open Database", "space_group": "P-1", "cell": {"a": 9.369, "b": 9.971, "c": 10.815, "alpha": 98.53, "beta": 93.09, "gamma": 117.89}, "sites": [["C", "2i", 0.0146, 0.3268, 0.0455], ["C", "2i", 0.0437, 0.6603, 0.8405], ["C", "2i", 0.0847, 0.711, 0.0671], ["C", "2i", 0.1309, 0.0587, 0.8644], ["C", "2i", 0.1608, 0.15, 0.776], ["C", "2i", 0.1958, 0.5158, 0.5343], ["C", "2i", 0.1992, 0.6818, 0.8427], ["C", "2i", 0.2196, 0.7267, 0.4122], ["C", "2i", 0.2373, 0.673, 0.5201], ["C", "2i", 0.2433, 0.7369, 0.0696], ["C", "2i", 0.2524, 0.0939, 0.9614], ["C", "2i", 0.2598, 0.8792, 0.4259], ["C", "2i", 0.2931, 0.6755, 0.7341], ["C", "2i", 0.2934, 0.7688, 0.637], ["C", "2i", 0.3003, 0.7208, 0.9561], ["C", "2i", 0.31, 0.277, 0.784], ["C", "2i", 0.3163, 0.9756, 0.5431], ["C", "2i", 0.3346, 0.9227, 0.6507], ["C", "2i", 0.4044, 0.2209, 0.97], ["C", "2i", 0.4323, 0.3124, 0.8795], ["C", "2i", 0.4583, 0.7172, 0.8038], ["C", "2i", 0.4623, 0.7419, 0.9294], ["H", "2i", 0.0215, 0.3626, 0.2357], ["H", "2i", 0.0288, 0.9728, 0.8592], ["H", "2i", 0.044, 0.7191, 0.1428], ["H", "2i", 0.0792, 0.1255, 0.7103], ["H", "2i", 0.1209, 0.3436, 0.0449], ["H", "2i", 0.1816, 0.6612, 0.3334], ["H", "2i", 0.2315, 0.0317, 0.0214], ["H", "2i", 0.249, 0.9185, 0.3552], ["H", "2i", 0.3102, 0.7646, 0.146], ["H", "2i", 0.329, 0.3398, 0.7245], ["H", "2i", 0.3428, 0.0789, 0.5499], ["H", "2i", 0.3732, 0.9885, 0.7294], ["H", "2i", 0.4658, 0.6019, 0.1165], ["O", "2i", 0.1464, 0.3983, 0.4579], ["O", "2i", 0.2213, 0.5178, 0.6606], ["I", "2i", 0.3653, 0.2949, 0.2979]]}}, "values": {"formation_energy_eV_per_atom": -0.029, "energy_above_hull_meV_per_atom": 220, "cohesive_energy_eV_per_atom": 5.48, "band_gap_eV": 2.8, "gap_is_direct": false, "least_direct_gap_eV": 2.85, "density_g_per_cm3": 1.77, "volume_Å3_per_atom": 10.79, "magnetic_order": "none", "formation_energy_with_spin_orbit_eV_per_atom": -0.028, "band_gap_with_spin_orbit_eV": 2.79, "least_direct_gap_with_spin_orbit_eV": 2.83, "covalent_groups_of_non_metals_per_formula_unit": {"C22H13IO2": 1}, "dimensions_of_bonding": 0, "is_polar": false, "nearest_neighbours_Å": {"C–H": 1.08, "C–O": 1.21, "C–C": 1.35, "C–I": 2.07}, "neighbours": {"C1, C2, C3, C4, C5, C8, C10, C11, C12, C16, C17, C18 and C20": "1 H at 1.08 to 1.09 Å and 2 C at 1.38 to 1.40 Å (C–C–C 117 to 122°)", "C6": "2 O at 1.21 and 1.36 Å and 1 C at 1.46 Å", "C7, C9, C14, C15, C19 and C22": "3 C at 1.35 to 1.51 Å", "C13": "1 O at 1.46 Å and 3 C (1 at 1.50, 1 at 1.51 and 1 at 1.53 Å)", "C21": "2 C at 1.35 and 1.53 Å (112° apart) and 1 I at 2.07 Å", "H1, H2, H3, H4, H5, H6, H7, H8, H9, H10, H11, H12 and H13": "1 C at 1.08 to 1.09 Å", "O1": "1 C at 1.21 Å", "O2": "2 C at 1.36 and 1.46 Å (111° apart)", "I": "1 C at 2.07 Å"}, "lowest_mixture_of_other_formulas": [{"formula": "C", "share_of_atoms": 0.524}, {"formula": "CH4", "space_group": "I-43m", "share_of_atoms": 0.274, "formation_energy_eV_per_atom": -0.258, "structure_is_from": "the Materials Project"}, {"formula": "(H3O)I·2H2O", "space_group": "Cc", "share_of_atoms": 0.193, "formation_energy_eV_per_atom": -0.923, "structure_is_by_analogy": true}, {"formula": "I2", "share_of_atoms": 0.009}], "energy_above_that_mixture_meV_per_atom": 220}, "measured": ["Measured at an unlisted temperature: a = 9.369 Å, b = 9.971 Å, c = 10.815 Å, α = 98.53°, β = 93.09° and γ = 117.89° (Chem.Commun., 2012; COD 7108516). The relaxed volume is 6.2% smaller. In the measured cell, the relaxed fractional coordinates put every atom but H within 0.20 Å of its measured place, and every H within 0.31 Å. A measured place of H is often rough, above all where it was found with X-rays, which hardly see H and put it too near the atom that it is bonded to."], "notes_on_the_results": {"notes": ["DFT reaches this structure both by itself and after a learned potential has taken the relaxation's first steps. No distortion of lower symmetry was looked for, except any that an order of spins or orbitals brings, so the crystal may be unstable against one.", "Its volume ends 6% smaller than in the measured structure from which it began. The calculation leaves out thermal and zero-point expansion.", "The strongest bonds, judged by their lengths, form separate C₂₂H₁₃O₂I groups, and the shortest contact between those is H–H at 2.27 Å. Between atoms other than H it is O–I at 3.05 Å.", "No moments survive from a start with parallel spins.", "The band gap is indirect, from Γ to the zone-boundary point k = (0.5, 0, 0). The least direct gap lies at a point near k = (0.19, 0.11, 0.17). Here k is in the reciprocal axes of the conventional cell."]}, "run_times": {"relaxation_and_ground_state": ["The learned potential PET-MAD, first guess at the structure, which DFT may not use (76 atoms): 52 s on 4 vCPUs (AMD EPYC).", "r²SCAN+rVV10 single point, 3 runs (76 atoms): from 10 s (8 k-points) to 18 s (18 k-points, spin-polarised) on 16 vCPUs (AMD EPYC), summing to 45 s.", "r²SCAN+rVV10 relaxation, 4 runs (76 atoms): from 9 s (18 k-points, 2 steps) to 56 s (18 k-points, 12 steps) on 16 vCPUs, summing to 1.9 min.", "r²SCAN+rVV10 single point with band energies, 3 runs (76 atoms, 18 k-points): from 17 s (bands at 30 k-points) to 26 s (bands at 64 k-points) on 16 vCPUs (AMD EPYC), summing to 64 s.", "r²SCAN+rVV10+SOC single point with band energies (76 atoms, 8 k-points, bands at 14 k-points): 25 s on 16 vCPUs (AMD EPYC).", "Together these used 70 vCPU-minutes."]}}